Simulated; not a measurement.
{"formula": "C10H14AuF3N5O2P", "space_group": "P-1", "property": "orbital make-up of the electronic states", "method": {"name": "r²SCAN+rVV10, with Löwdin's projections of the states", "program": "our DFT code", "known_error": "In our tests on 61 crystals, our DFT code and VASP agreed within 0.05 eV on a centre and 1 point on a share nine times in ten, but another choice of orbitals often changes a share by 10 to 60% of itself, and typically moves a centre by 0.1 eV, or by 0.3 for an early metal's d and 0.7 for a metal's p."}, "notes": ["Our DFT code projects the states on free atoms' orbitals, made orthogonal by Löwdin's method, and our own script averages over energy, so counts and shares are approximate.", "A shell's centre is the mean energy of the middle 80% of its filled states, over all its element's atoms, and its marks are the means around their 10% and 90% points. Its count includes its share of the bonds, so a formally empty shell has one too.", "Energies are from the valence-band top, and states are counted down to −12 eV. A shell may have gaps between its marks, so its centre is a mean and needn't be a level. Weight in a distant band can pull a mark far out, and the centre too.", "The shares of the highest filled and the lowest empty state are means over any states that are degenerate with them. Those within 0.3 eV can differ, since a flatter band nearby can outweigh that state.", "The rest of the states lies in shells that aren't named, such as most elements' outer s, or in no orbital, as between the atoms. Most metals' empty p shells aren't projected on, so their neighbours' counts and shares take in part of that weight.", "These states are calculated without spin–orbit coupling, which would split Au 5d.", "The remaining notes are on the crystal's structure and ground state.", "In a crystal of molecules, the gap in r²SCAN+rVV10 was typically 35 to 45% narrower than by G₀W₀ in our tests."], "caution": "Some of these results are doubtful; see the notes after them.", "values": {"filled_shells": {"Au 5d": {"electrons_per_atom": 9.6, "centre_eV": -2.46, "lower_mark_eV": -4.7, "upper_mark_eV": -1.6}, "C 2p": {"electrons_per_atom": 2.6, "centre_eV": -5.67, "lower_mark_eV": -9.9, "upper_mark_eV": -2.2}, "P 3p": {"electrons_per_atom": 2.4, "centre_eV": -4.1, "lower_mark_eV": -6.6, "upper_mark_eV": -1.7}, "O 2p": {"electrons_per_atom": 4.7, "centre_eV": -3.29, "lower_mark_eV": -7.1, "upper_mark_eV": -1.2}, "N 2p": {"electrons_per_atom": 3.8, "centre_eV": -4.96, "lower_mark_eV": -10.3, "upper_mark_eV": -0.9}, "H 1s": {"electrons_per_atom": 0.6, "centre_eV": -5.81, "lower_mark_eV": -9.4, "upper_mark_eV": -3.5}, "F 2p": {"electrons_per_atom": 5.1, "centre_eV": -6.45, "lower_mark_eV": -9.9, "upper_mark_eV": -4.8}}, "shares_within_0.3_eV_of_the_valence_band_top_percent": {"N 2p": 51, "C 2p": 43, "Au 5d": 2, "the rest": 3}, "shares_within_0.3_eV_of_the_conduction_band_bottom_percent": {"C 2p": 57, "N 2p": 34, "P 3p": 1, "the rest": 7}, "shares_of_the_highest_filled_state_percent": {"N 2p": 57, "C 2p": 40, "the rest": 1}, "shares_of_the_lowest_empty_state_percent": {"C 2p": 56, "N 2p": 36, "the rest": 7}}, "structure": {"cell": {"a": 6.825, "b": 7.585, "c": 15.252, "alpha": 104.66, "beta": 103.03, "gamma": 93.37}, "sites": [["Au", "2i", 0.234, 0.4045, 0.1802], ["C", "2i", 0.1075, 0.4727, 0.3875], ["C", "2i", 0.1458, 0.0946, 0.2972], ["C", "2i", 0.2252, 0.9276, 0.056], ["C", "2i", 0.2379, 0.6313, 0.0374], ["C", "2i", 0.2576, 0.3428, 0.977], ["C", "2i", 0.2623, 0.6094, 0.9474], ["C", "2i", 0.2754, 0.7649, 0.9142], ["C", "2i", 0.3156, 0.1202, 0.5956], ["C", "2i", 0.3207, 0.1746, 0.7016], ["C", "2i", 0.4997, 0.3511, 0.3839], ["P", "2i", 0.2435, 0.3302, 0.3135], ["O", "2i", 0.307, 0.3412, 0.7351], ["O", "2i", 0.3421, 0.0498, 0.7403], ["N", "2i", 0.2181, 0.7903, 0.0951], ["N", "2i", 0.2365, 0.4617, 0.0548], ["N", "2i", 0.2529, 0.9249, 0.9714], ["N", "2i", 0.274, 0.4262, 0.9112], ["N", "2i", 0.3087, 0.7595, 0.8302], ["H", "2i", -0.0127, 0.067, 0.2584], ["H", "2i", 0.0489, 0.5321, 0.651], ["H", "2i", 0.1112, 0.4255, 0.4497], ["H", "2i", 0.1585, 0.0691, 0.3656], ["H", "2i", 0.1777, 0.6149, 0.4083], ["H", "2i", 0.2065, 0.0619, 0.0982], ["H", "2i", 0.2329, 0.0027, 0.2581], ["H", "2i", 0.2608, 0.196, 0.9673], ["H", "2i", 0.2905, 0.3679, 0.8436], ["H", "2i", 0.3301, 0.8772, 0.8116], ["H", "2i", 0.3338, 0.6397, 0.7895], ["H", "2i", 0.4199, 0.7517, 0.653], ["H", "2i", 0.4223, 0.5124, 0.6043], ["H", "2i", 0.497, 0.3238, 0.4506], ["F", "2i", 0.2068, 0.2253, 0.5485], ["F", "2i", 0.2376, 0.9455, 0.5519], ["F", "2i", 0.5063, 0.142, 0.5847]], "relaxed_in": "r²SCAN+rVV10", "starting_structure": "a measured one from the Crystallography Open Database"}, "ground_state": {"method": "r²SCAN+rVV10", "program": "our DFT code", "energy_above_hull_meV_per_atom": 289, "magnetic_order": "none"}, "notes_on_the_results": {"notes": ["What a shell has below the lowest energy that is counted, as in the 2s bands of N, O and F, is left out, so its count can be short. That limit may run through a band here, so the marks and centres of N 2p may depend on it.", "The remaining notes are on the crystal's structure and ground state.", "Its volume ends 9% smaller than in the measured structure from which it began. The calculation leaves out thermal and zero-point expansion."]}, "run_times": {"this_property": ["Our DFT code, r²SCAN+rVV10 single point with density of states (72 atoms, 48 k-points, 288-point k-mesh for the density of states): 7.7 min on 16 vCPUs (Intel Xeon)."]}}